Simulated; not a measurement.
{"formula": "Cs2TeBr4Cl2", "space_group": "I4/mmm", "property": "electric field gradients and quadrupole couplings", "method": {"name": "r²SCAN+rVV10", "program": "dft", "known_error": "In our tests on 74 crystals, 83 quadrupole couplings of various elements lay typically 10% from the measured ones, and within 25% four times in five, though small ones can be far off."}, "notes": ["The gradients are for atoms at rest. Vzz is the tensor's principal value of largest size. A coupling is the size of eQVzz/h, for the isotope's tabulated quadrupole moment Q (Stone, IAEA, INDC(NDS)-0833, 2021).", "Spin–orbit coupling is left out, which can move the gradients at and beside Te. In our tests it moved some heavy elements' by next to nothing, and Bi's in Bi₂Se₃ by over half.", "The remaining notes are on the crystal's structure and ground state.", "The gap of a halide in r²SCAN+rVV10 is typically 25 to 35% too narrow, by our tests."], "values": {"sites": {"Cs": {"Vzz_1e21_V_per_m2": -0.74, "asymmetry": 0.0, "isotope": "133Cs", "quadrupole_coupling_size_MHz": 0.061, "highest_NQR_line_MHz": 0.013}, "Te": {"Vzz_1e21_V_per_m2": 9.36, "asymmetry": 0.0}, "Br": {"Vzz_1e21_V_per_m2": 36.3, "asymmetry": 0.02, "isotope": "79Br", "quadrupole_coupling_size_MHz": 271, "highest_NQR_line_MHz": 136}, "Cl": {"Vzz_1e21_V_per_m2": 16.2, "asymmetry": 0.0, "Vzz_axis": "along c (towards a neighbouring Te)", "isotope": "35Cl", "quadrupole_coupling_size_MHz": 32.1, "highest_NQR_line_MHz": 16.0}}}, "structure": {"cell": {"a": 7.583, "c": 10.707}, "sites": [["Cs", "4d", 0, 0.5, 0.25], ["Te", "2a", 0, 0, 0], ["Br", "8h", 0.2531, 0.2531, 0], ["Cl", "4e", 0, 0, 0.2387]], "relaxed_in": "r²SCAN+rVV10", "starting_structure": "a calculated one from the Open Quantum Materials Database"}, "ground_state": {"method": "r²SCAN+rVV10", "program": "dft", "energy_above_hull_meV_per_atom": 4, "magnetic_order": "none"}, "notes_on_the_results": {"notes": ["By Löwdin's projections, Cl's p orbital along the axis of Vzz holds 1.61 electrons, and the two across it 1.90 each on average. These counts move charge from anions to cations, so they compare only between sites with like neighbours, and to about 0.03 electron. In our tests such counts followed large changes of a gradient, but not always those of about 10%.", "The remaining notes are on the crystal's structure and ground state.", "The crystal's relaxation began in space group I4/m with 9 atoms in the primitive cell, and ended within 0.03 Å of the higher symmetry of space group I4/mmm."]}, "run_times": {"this_property": ["r²SCAN+rVV10 single point with electric field gradients (9 atoms, 5×5×5 k-mesh): 16 s on 4 vCPUs (Intel Xeon).", "r²SCAN+rVV10 single point (9 atoms, 5×5×5 k-mesh): 9 s on 4 vCPUs (AMD EPYC).", "Together these used 1.7 vCPU-minutes."]}}